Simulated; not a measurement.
{"formula": "HfCr5P3", "space_group": "P2_1/m", "property": "magnetic moments under pressure", "method": {"name": "r²SCAN, from cells of slightly less and more volume with the shape and atoms relaxed, at 0 K", "program": "dft", "known_error": "In our tests of r²SCAN on three strongly magnetic metals, the net moment's fall with pressure was within 12% of the measured one in two of them, but three times too small in YFe₂, and in 29 crystals whose d ln m/d ln V was 1 or more, another meta-GGA found no magnetic order in half, and typically differed by a factor of two in the rest."}, "notes": ["r²SCAN can give V, Cr or Mn moments that are too large, or that the real metal lacks, and may then make it far too soft. In one test, on ten metals in which a third or more of the atoms were of those elements and had at least 1 μB, three bulk moduli were 24 to 43% below the measured ones, and the rest within 18%.", "The values leave out spin–orbit coupling.", "The remaining notes are on the crystal's structure and ground state.", "r²SCAN puts the magnetic metals Cr, Fe and Co too low in energy beside many of their compounds, so one that has been made can seem unstable, most of all where that element is among its competing phases.", "r²SCAN can give a metal moments that are too large, or that the real one lacks, and can choose the wrong order.", "r²SCAN's large moments on Cr made several metals' volumes over 5% too large in our tests."], "caution": "The crystal's structure or ground state is in some doubt; see the notes after the results.", "structure": {"cell": {"a": 7.163, "b": 3.618, "c": 9.405, "beta": 100.79}, "sites": [["Hf", "2e", 0.1931, 0.25, 0.2783], ["Cr", "2e", 0.0824, 0.25, 0.5836], ["Cr", "2e", 0.3753, 0.25, 0.0053], ["Cr", "2e", 0.4584, 0.25, 0.5812], ["Cr", "2e", 0.6863, 0.25, 0.2273], ["Cr", "2e", 0.8724, 0.25, 0.9943], ["P", "2e", 0.0893, 0.25, 0.8318], ["P", "2e", 0.5731, 0.25, 0.8279], ["P", "2e", 0.7499, 0.25, 0.4963]], "relaxed_in": "r²SCAN", "starting_structure": "a guess, made by putting other elements into another crystal's structure, and relaxing or resizing it with learned potentials"}, "values": {"log_moment_slope_with_log_volume": 3.07, "hydrostatic_bulk_modulus_GPa": 118}, "ground_state": {"method": "r²SCAN", "program": "dft", "energy_above_hull_meV_per_atom": 20, "magnetic_order": "antiferromagnetic", "kind_of_order_is_decided_in_this_method": false}, "notes_on_the_results": {"notes": ["With 2% less and more volume (steps of 0.02 in ln V), and the shape and atoms relaxed, in the same magnetic order, the pressure changes by +2.56 and −2.17 GPa, which is a bulk modulus of 118 GPa. Each 1% of volume changes a by 0.41%, b by 0.34% and c by 0.25%, and the angles too.", "The integral of the spin density's size, which is 1.36 μB per atom, changes by −6.09% when squeezed and by +6.18% when stretched, so d ln m/d ln V is 3.07.", "The remaining notes are on the crystal's structure and ground state.", "The magnetic order is undecided, since the lowest states are too close to rank with confidence."]}, "run_times": {"this_property": ["r²SCAN relaxation in a fixed cell, 7 runs (18 atoms, 360 k-points, spin-polarised): from 2.8 min (3 steps) to 6.1 min (5 steps) on 16 vCPUs (Intel Xeon), summing to 31 min."]}}